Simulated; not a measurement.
{"formula": "Ca2Sb", "space_group": "I4/mmm", "property": "self-trapping of a carrier as a small polaron", "of": {"carrier": "electron"}, "method": {"name": "r²SCAN+rVV10 supercell at one k-point, searched from several distortions in PBEsol, with the carrier's self-interaction avoided by taking its energy from an orbital of the distorted, neutral cell and its forces from a run with a twentieth of it, and corrected for the cell's size", "program": "VASP 6.6.1, with our DFT code for the permittivities, and pydefect 0.10.1 for the correction", "known_error": "In 34 cases in oxides and halides, of which only three were free holes, it agreed with measurement on whether a carrier traps itself."}, "notes": ["The values leave out spin–orbit coupling."], "caution": "Some of these results are doubtful; see the notes after them.", "values": {"trapping_energy_eV": null}, "structure": {"cell": {"a": 4.74, "c": 16.645}, "sites": [["Ca", "4c", 0, 0.5, 0], ["Ca", "4e", 0, 0, 0.1752], ["Sb", "4e", 0, 0, 0.3644]], "relaxed_in": "r²SCAN+rVV10", "starting_structure": "a calculated one from the Materials Project"}, "ground_state": {"method": "r²SCAN+rVV10", "program": "our DFT code", "energy_above_hull_meV_per_atom": 0, "magnetic_order": "none"}, "notes_on_the_results": {"notes": ["The supercell has 48 atoms, and its images lie 9.5 Å apart. In that cell, at one mean-value k-point, away from Γ, VASP relaxed two starting distortions with PBEsol. In r²SCAN+rVV10, at that k-point, the undistorted cell's lowest empty orbital is 95% on Ca, counting only what lies within spheres about the atoms, which would miss much of it if it is s-like. The electron's level is the energy of the lowest empty orbital of the distorted, neutral cell.", "Self-trapping energy: not settled, since from one starting structure its level reached the other band edge, which a semilocal gap puts too near, and the method can't follow it there.", "The remaining notes are on the crystal's structure and ground state.", "In r²SCAN+rVV10, a gap as narrow as this crystal's is often half the real one, or less."]}, "run_times": {"this_property": ["Our DFT code, r²SCAN single point, 2 runs (6 atoms): 4 s (75 k-points) and 7 s (243 k-points) on 4 vCPUs (AMD EPYC).", "Our DFT code, r²SCAN single point with band energies, 2 runs (6 atoms, 147 k-points): 8 s (bands at 10 k-points) and 9 s (bands at 67 k-points) on 4 vCPUs (AMD EPYC).", "Our DFT code, r²SCAN DFPT permittivity and Born charges with their ground state (6 atoms, 75 k-points): 7.8 min on 4 vCPUs (Intel Xeon).", "Our DFT code, r²SCAN DFPT Γ-point phonons with their ground state (6 atoms, 75 k-points): 21 min on 4 vCPUs (Intel Xeon)."]}}